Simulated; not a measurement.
{"material": "amorphous Ge₅Te₇₅Se₂₀", "nominal_atomic_percent": {"Ge": 5.0, "Se": 20.0, "Te": 75.0}, "how_its_cells_were_made": "A learned potential (a NEP) cooled 6 melts of about 100 atoms (starting temperature 1200 K) at 0.7 K/ps, under 0.3 GPa, and another, PET-MAD, annealed them. VASP, in r²SCAN+rVV10 without spin, then relaxed each glass's atoms and volume at 0 K. The melts were cooled under a load, which was chosen to bring six trial glasses near their measured densities. So fast a quench leaves more disorder than a real glass has, and the composition may really crystallise or unmix.", "cell": "Number 1 of 6. One cell's values scatter about the glass's.", "atoms_in_the_cell": {"Ge": 5, "Se": 20, "Te": 75}, "structure": {"method": "A learned potential's quench, last relaxed in r²SCAN+rVV10 by our DFT code.", "cubic_cell_side_angstrom": 15.222, "positions_angstrom": {"Ge": [[0.19, 14.72, 3.61], [11.73, 6.58, 4.45], [8.06, 13.38, 12.24], [6.07, 7.71, 11.49], [8.61, 8.72, 9.88]], "Se": [[13.44, 0.33, 12.57], [13.91, 8.58, 14.36], [3.91, 8.56, 10.86], [6.41, 13.59, 10.48], [13.63, 7.59, 3.47], [0.02, 3.94, 12.87], [7.23, 8.96, 0.37], [10.02, 6.23, 2.76], [6.07, 12.75, 2.65], [7.61, 9.51, 11.9], [5.65, 6.24, 13.32], [8.44, 10.23, 8.06], [10.94, 8.37, 9.82], [4.86, 9.03, 3.75], [14.26, 1.48, 4.02], [14.14, 12.12, 11.22], [14.91, 13.74, 1.48], [14.45, 13.15, 5.18], [7.2, 6.81, 9.58], [10.59, 7.92, 6.07]], "Te": [[4.81, 11.58, 10.52], [11.02, 7.39, 0.75], [14.2, 2.07, 14.41], [2.25, 13.53, 0.8], [15.1, 3.8, 1.86], [4.76, 3.45, 0.15], [1.58, 11.08, 8.24], [2.39, 10.95, 5.56], [0.3, 8.3, 12.46], [5.75, 11.9, 5.71], [2.52, 3.35, 12.47], [11.6, 14.63, 9.05], [13.03, 11.08, 14.6], [10.53, 10.44, 13.61], [8.06, 4.09, 6.77], [9.95, 4.74, 11.07], [4.63, 5.52, 5.94], [1.71, 3.63, 5.55], [7.03, 6.97, 5.76], [12.19, 4.2, 5.38], [7.85, 6.74, 14.59], [1.89, 1.63, 10.21], [11.29, 6.99, 11.95], [8.97, 0.55, 12.17], [0.89, 15.14, 7.68], [2.97, 1.13, 6.11], [8.13, 0.61, 1.08], [12.29, 5.14, 14.85], [12.57, 0.46, 1.42], [2.57, 3.53, 2.89], [4.27, 14.88, 12.67], [13.35, 3.29, 8.84], [0.97, 5.67, 0.13], [6.89, 2.12, 13.55], [2.8, 14.83, 3.58], [2.91, 7.36, 7.3], [10.08, 3.57, 14.3], [7.27, 0.1, 4.21], [0.33, 13.92, 12.43], [2.7, 6.4, 9.9], [12.0, 2.84, 11.23], [9.58, 1.42, 5.0], [5.88, 10.14, 7.8], [14.34, 8.0, 7.63], [10.27, 2.33, 1.65], [8.0, 1.63, 8.28], [13.85, 12.88, 8.82], [7.0, 12.1, 14.27], [2.87, 13.45, 8.87], [5.5, 14.01, 0.42], [7.17, 8.09, 2.97], [2.68, 9.01, 13.89], [1.57, 9.32, 1.2], [12.42, 9.61, 6.56], [10.2, 12.6, 6.35], [10.11, 11.96, 11.35], [9.79, 12.98, 1.75], [4.09, 10.87, 2.16], [12.66, 0.72, 6.86], [9.03, 10.94, 4.37], [11.36, 13.94, 14.85], [6.54, 14.4, 6.84], [6.46, 4.55, 1.96], [11.35, 14.43, 4.65], [11.16, 10.64, 2.61], [10.65, 4.58, 7.66], [2.34, 6.8, 2.33], [3.18, 12.22, 12.91], [15.16, 10.86, 4.36], [5.56, 3.08, 4.11], [5.84, 3.59, 11.3], [0.36, 7.11, 5.21], [2.27, 0.77, 14.29], [5.41, 1.83, 9.23], [0.93, 3.87, 8.89]]}}, "density": {"method": "The volume that VASP's r²SCAN+rVV10 gave after the learned potential's quench.", "known_error": "It was about 4% under the measured density in 32 chalcogenide glasses and films.", "g_per_cm3": 5.42}, "thermal_conductivity": {"method": "Calculated by the harmonic theory of Allen and Feldman, in r²SCAN+rVV10 without spin, by our plane-wave PAW DFT code. That relaxed the cell's atoms again at its volume, to 0.003 eV/Å, and found its force constants by perturbation theory, at 300 eV and Γ. They were interpolated to 4×4×4 wavevectors. The long-ranged forces of the Born charges are left out in this cell, where the filled and empty levels at that k-point, which may be a defect's, lie within 0.5 eV, and the levels there are smeared by 0.05 eV. A mode's diffusivity sums its couplings to the others by the heat flux, and we gave that sum's delta function a Gaussian's standard deviation of 0.26 meV, which is four spacings of the lower half of the modes. The modes have Bose–Einstein statistics, and the structure is frozen at every temperature. Anharmonicity, the long free paths of sound waves, any electrons' heat and a film's interfaces are left out.", "known_error": "It usually reads low, and it failed its check on changes. For about 35 chalcogenide glasses and films at room temperature, it gave a median of about 0.75 of the measured value, and 0.6 to 1.15 for eight in ten. Most bulk selenides read about 0.7, as did Ge₂Sb₂Te₅, the best-measured film, while one laboratory's films and two Te-rich glasses mostly read high. It followed the changes among bulk Ge–Ga–Se glasses, but among like tellurides it did worse than assuming none. Other temperatures are unchecked, and many such glasses soften or crystallise below 600 K.", "cautions": ["Some of these results are doubtful; see the notes after them."], "at_300_k_w_per_m_k": 0.136, "along_x_y_and_z_at_300_k_w_per_m_k": [0.127, 0.134, 0.147], "by_temperature_w_per_m_k": {"100 K": 0.129, "150 K": 0.133, "200 K": 0.135, "250 K": 0.136, "300 K": 0.136, "400 K": 0.137, "500 K": 0.137, "600 K": 0.137}, "notes_on_the_results": {"cautions": ["In this cell, some interpolated modes away from Γ are imaginary, and are left out."]}}, "run_times": ["r²SCAN+rVV10 relaxation, perturbation theory and Allen–Feldman sums in our DFT code (100 atoms): 3,478 s on 16 vCPUs (AMD EPYC)."]}